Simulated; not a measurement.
{"formula": "Rh2Al9", "space_group": "P2_1/c", "property": "surface energy and work function", "of": {"face": "(0 1 0)", "termination": "Al, with Al at 0.59 Å beneath it as cut"}, "method": {"name": "r²SCAN on a slab", "program": "dft", "known_error": "In our r²SCAN tests, work functions were 0.2 eV too low on average and up to 0.7 (37 faces of 16 crystals), and five elements' mean surface energies within 21% of measurement; compounds' are untested."}, "notes": ["The surface stress is rough: in our test on one face of a metal, it went from 0.8 to 1.9 N/m with the mesh and the thickness.", "The cut isn't flat, but goes round some atoms.", "The cut breaks 36.6 Al–Al (2.75 to 3.27 Å) and 11.0 Rh–Al (2.51 to 2.55 Å) bonds per nm², for the two new faces together.", "The slab is bare and stoichiometric. A learned potential (PET-OMat) chose its cut and starting positions, from which r²SCAN relaxed it. A reconstruction may have been missed, and no other thickness was tried."], "values": {"surface_energy_J_per_m2": 1.52, "work_function_eV": 4.33, "tensile_surface_stress_averaged_over_directions_N_per_m": 0.3, "outer_atoms_move_out_from_slab_middle_A": {"Al": -0.84}}, "structure": {"cell": {"a": 6.322, "b": 6.422, "c": 8.677, "beta": 95.13}, "sites": [["Rh", "4e", 0.2638, 0.1229, 0.8313], ["Al", "2a", 0, 0, 0], ["Al", "4e", 0.0966, 0.7121, 0.2264], ["Al", "4e", 0.2133, 0.1064, 0.5396], ["Al", "4e", 0.3883, 0.6956, 0.4965], ["Al", "4e", 0.4018, 0.0226, 0.2698]], "relaxed_in": "r²SCAN", "starting_structure": "a measured one from the Crystallography Open Database", "slab": {"atoms": 44, "thickness_A": 12.8, "surface_cell": {"a": 6.32, "b": 8.68, "gamma": 84.9}}}, "ground_state": {"method": "r²SCAN", "program": "dft", "energy_above_hull_meV_per_atom": 0, "magnetic_order": "none"}, "notes_on_the_results": {"notes": ["Relaxing forms new Al–Al bonds of 2.81 Å in place of severed ones."]}, "run_times": {"this_property": ["The learned potential PET-OMat, first guess at the structure, which DFT may not use (22 atoms): 12 s on 4 vCPUs (AMD EPYC).", "The learned potential PET-OMat, screening and relaxations of candidate slabs, 4 runs: from 83 s (at most 112 atoms, 1 face) to 4.2 min (at most 112 atoms, 12 faces) on 16 vCPUs (AMD EPYC), summing to 9.4 min.", "r²SCAN relaxation in a fixed cell, 4 runs (cell with vacuum): from 5.1 min (44 atoms, 30 k-points, 3 steps) to 46 min (88 atoms, 18 k-points, 11 steps) on 16 vCPUs, summing to 82 min.", "r²SCAN single point, 8 runs: from 21 s (22 atoms, 648 k-points) to 5.3 min (88 atoms, 45 k-points, cell with vacuum) on 16 vCPUs (AMD EPYC), summing to 13 min.", "Together these used 28 vCPU-hours.", "These runs were for 4 cuts of its faces together."]}}